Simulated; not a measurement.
{"formula": "Pd3ZnSb8", "space_group": "R-3", "property": "relaxed structure and formation energy", "method": {"name": "r²SCAN", "program": "dft", "known_error": "On compounds other than oxides and halides in our tests, it missed measured formation enthalpies by 0.06 eV per atom and volumes by 1.6% on average. Its competing phases and elements may have used any of our builds. Put on one zero, their energies agreed within 0.13 meV per atom in nine of ten, but about one magnetic run in fifty ended in another state."}, "notes": ["A learned potential took the relaxation's first steps, and DFT finished it. No distortion of lower symmetry was looked for, except any that an order of spins or orbitals brings, so the crystal may be unstable against one.", "The values with spin–orbit coupling rest on a further run, with no atom moved. All the others leave it out.", "The hull is built from a list of measured and predicted phases of these elements, in the same method. Most of those were relaxed by a learned potential and then loosely by DFT, which in a few left the potential's cell as it was.", "In our tests the cohesive energies of 22 transition metals missed by 0.4 eV per atom on average, and a compound carries its elements' errors in proportion.", "The states at the Fermi level are averaged over about 0.1 eV.", "A label such as Sb1 counts that element's sites, in the structure's order.", "The formation energy is relative to fcc Pd (ferromagnetic in r²SCAN, unlike the real metal; the moments lower that metal by about 10 meV per Pd atom), hcp Zn and rhombohedral Sb.", "Our list of phases has no other structure of this formula, so none was compared."], "structure": {"cell": {"a": 9.251, "c": 11.467}, "sites": [["Pd", "9d", 0.5, 0, 0.5], ["Zn", "3b", 0, 0, 0.5], ["Sb", "6c", 0, 0, 0.125], ["Sb", "18f", 0.0025, 0.257, 0.6279]], "relaxed_in": "r²SCAN", "before_relaxation": {"source": "a calculated one, made by putting other elements into a structure from the Materials Project or the Crystallography Open Database and relaxing it with the learned potential PET-OMat", "space_group": "R-3", "cell": {"a": 9.329, "c": 11.53}, "sites": [["Pd", "9d", 0.5, 0, 0.5], ["Zn", "3b", 0, 0, 0.5], ["Sb", "6c", 0, 0, 0.1258], ["Sb", "18f", 0.0036, 0.258, 0.6283]]}}, "values": {"formation_energy_eV_per_atom": -0.218, "energy_above_hull_meV_per_atom": 64, "cohesive_energy_eV_per_atom": 3.06, "band_gap_eV": 0.0, "states_at_fermi_level_per_eV_per_atom": 0.48, "unenhanced_sommerfeld_coefficient_mJ_per_K2_per_mol_of_atoms": 1.14, "density_g_per_cm3": 7.96, "volume_Å3_per_atom": 23.61, "magnetic_order": "none", "formation_energy_with_spin_orbit_eV_per_atom": -0.217, "band_gap_with_spin_orbit_eV": 0.0, "states_at_fermi_level_with_spin_orbit_per_eV_per_atom": 0.49, "dimensions_of_bonding": 3, "is_polar": false, "nearest_neighbours_Å": {"Pd–Sb": 2.69, "Zn–Sb": 2.78}, "neighbours": {"Pd": "6 Sb (2 at 2.69, 2 at 2.70 and 2 at 2.71 Å) [octahedron, angles 84 to 96°]", "Zn": "6 Sb at 2.78 Å [octahedron, angles 85 to 95°]", "Sb1": "3 Pd at 2.71 Å and 1 Sb at 2.87 Å", "Sb2": "2 Pd at 2.69 and 2.70 Å, 1 Zn at 2.78 Å and 1 Sb at 2.85 Å"}, "lowest_mixture_of_other_formulas": [{"formula": "PdSb2", "space_group": "Pa-3", "share_of_atoms": 0.75, "formation_energy_eV_per_atom": -0.344, "structure_is_from": "the Materials Project"}, {"formula": "ZnSb2", "space_group": "P2_1/c", "share_of_atoms": 0.25, "formation_energy_eV_per_atom": -0.097, "structure_is_by_analogy": true}], "energy_above_that_mixture_meV_per_atom": 64}, "notes_on_the_results": {"notes": ["No lower state came from starting with parallel spins."]}, "run_times": {"relaxation_and_ground_state": ["r²SCAN single point, 4 runs (12 atoms): from 19 s (108 k-points, light settings) to 35 s (108 k-points, spin-polarised, light settings) on 4 vCPUs (Intel Xeon), summing to 97 s.", "r²SCAN single point (12 atoms, 324 k-points): 12 s on 16 vCPUs (AMD EPYC).", "r²SCAN relaxation, 2 runs (12 atoms): 9 s (128 k-points, 4 steps) and 22 s (324 k-points, 5 steps) on 16 vCPUs (AMD EPYC).", "r²SCAN single point with band energies (12 atoms, 196 k-points, bands at 136 k-points): 16 s on 16 vCPUs (AMD EPYC).", "r²SCAN single point with density of states (12 atoms, 81 k-points, 648-point k-mesh for the density of states): 13 s on 16 vCPUs (Intel Xeon).", "r²SCAN+SOC single point with density of states (12 atoms, 81 k-points, 648-point k-mesh for the density of states): 35 s on 16 vCPUs (AMD EPYC).", "Together these used 35 vCPU-minutes."]}}